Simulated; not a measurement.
{"formula": "Al2MoO6", "space_group": "P4_2/mnm", "property": "point defect", "of": {"defect": "interstitial O"}, "method": {"name": "r²SCAN supercell at one k-point, searched from several starting structures in PBEsol, corrected for its size, and set against HSE06's band edges", "program": "VASP 6.6.1, with our DFT code for the band edges and the permittivity, and pydefect 0.10.1 for the correction"}, "notes": ["Charges from 0 to −2 were calculated, in a supercell of 90 atoms whose images lie 9.7 Å apart. There, at one mean-value k-point, away from Γ, VASP relaxed eight defect structures with PBEsol, and then, with r²SCAN, the best at each charge that the defect held. A relaxation stops, often at its first step in the second functional, once it is predicted to gain under 4 meV more in the first or 8 meV in the second, and that gain is counted. One that runs out of steps may have up to 50 meV left. The size correction (after Kumagai and Oba) uses a static permittivity of 25.", "Only its likeliest places were calculated, so a lower one may have been missed. Only the nearest neighbours are listed, so longer bonds may be left out.", "The remaining notes are on the crystal's structure and ground state.", "The gap in r²SCAN is typically 20 to 30% too narrow, by our tests."], "caution": "Some of these results are doubtful; see the notes after them.", "structure": {"cell": {"a": 4.487, "c": 8.572}, "sites": [["Al", "4e", 0, 0, 0.336], ["Mo", "2a", 0, 0, 0], ["O", "4f", 0.305, 0.305, 0], ["O", "8j", 0.3019, 0.3019, 0.3338]], "relaxed_in": "r²SCAN", "starting_structure": "a calculated one from the Alexandria database"}, "values": {"host_band_gap_eV": 2.21, "stable_charges": [0], "further_charges_may_be_stable": true, "transition_levels": [], "formation_energy_with_fermi_level_at_valence_band_top_eV": {"0": 3.84}, "formation_energy_with_fermi_level_in_mid_gap_eV": 3.84, "growth_for_these_energies": {"favours_the_defect": "most", "chemical_potentials_from_elements_at_0_K_eV": {"O": -1.1}, "in_equilibrium_with": ["the phases into which the crystal would decompose, in its place", "O₂ gas at 1000 K and 1 bar"]}, "opposite_growth": {"chemical_potentials_from_elements_at_0_K_eV": {"O": -2.06}, "in_equilibrium_with": ["the phases into which the crystal would decompose, in its place", "solid Al₂O₃ from the Materials Project", "solid Al₂Mo₃O₁₂ from the Materials Project", "solid Mo₄O₁₁ from OQMD"], "adds_to_formation_energy_eV": 0.96}}, "ground_state": {"method": "r²SCAN", "program": "our DFT code", "energy_above_hull_meV_per_atom": 60, "magnetic_order": "none"}, "notes_on_the_results": {"notes": ["Aligned by the mean electrostatic potential, HSE06's valence-band top lies 0.77 eV below r²SCAN's, and its conduction-band bottom 0.22 eV above r²SCAN's, whose gap is 1.22 eV with the supercell's settings. Unless it is said below, a deep level stays put while those edges move, so its depth changes by that edge's shift.", "The defect is neutral at every Fermi level, with no level in the gap.", "At a charge of 0, it has 1 O at 1.44 Å, and one O atom has moved 0.7 Å away from it.", "These energies put the crystal 60 meV per atom above its competing phases of other formulas, so it is taken as level with them, which narrows the chemical potentials' range or fixes them. From its element at 0 K, whatever else that would form, it costs 1.10 eV less.", "No run was made at a positive charge, since the search stops where PBEsol shows no level of the defect's own for more holes, so such a state isn't ruled out.", "O₂ is taken as no richer than at 1000 K and 1 bar, and all else is at 0 K. No growth is in equilibrium with so unstable a crystal. Its own atoms' chemical potentials are on average 0.06 eV higher than those that are used, and one element's may be many times that, which would shift the formation energies, but not the levels."], "on_the_method": {"known_error": "This sort of defect wasn't checked systematically, but donors' levels deeper than 0.1 eV were 0.4 eV from measured ones on average, and anion vacancies' 0.6 eV; formation energies were 0.5 eV off for Schottky and Frenkel pairs, nearly all in halides, and a like calculation of neutral oxygen vacancies was 0.8 eV off."}}, "run_times": {"this_property": ["Our DFT code, r²SCAN single point (18 atoms, 75 k-points): 9 s on 4 vCPUs (AMD EPYC).", "Our DFT code, HSE06 single point (18 atoms, 108 k-points): 31 s on 16 vCPUs (AMD EPYC).", "Our DFT code, r²SCAN single point with band energies (18 atoms, 128 k-points, bands at 4 k-points): 13 s on 4 vCPUs (Intel Xeon Platinum 8375C).", "Our DFT code, r²SCAN DFPT Γ-point phonons, permittivity and Born charges with their ground state (18 atoms, 128 k-points, further k-points of its own for the field's response): 5 s on one H100 GPU.", "pydefect, finite-size charge corrections, 3 runs: 2 to 3 s each on 4 vCPUs (AMD EPYC), summing to 7 s.", "Its runs, timed or not, include those on the perfect crystal, and any on an element, but not those behind its hull of competing phases."]}}